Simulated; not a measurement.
{"formula": "Ga(NO2)(NO3)4", "space_group": "C2", "property": "spin–orbit splittings at the band edges", "method": {"name": "r²SCAN with spin–orbit coupling", "program": "dft", "known_error": "In our tests on 11 semiconductors with no atom heavier than tellurium, r²SCAN's split-off energies were typically 5% under the measured ones (in Carrier and Wei, arXiv:cond-mat/0403409), while its gaps are usually too narrow, and its spin splittings have had only one test against measurement (Sakano et al., arXiv:1205.3005)."}, "notes": ["The bands, and so the gap, were made self-consistent with spin–orbit coupling, with no atom moved.", "Coordinates of k are in the reciprocal axes of the conventional cell.", "The remaining notes are on the crystal's structure and ground state.", "In a crystal of molecules, the gap in r²SCAN+rVV10 was typically 35 to 45% narrower than by G₀W₀ in our tests."], "values": {"r²SCAN_gap_without_the_coupling_eV": 2.18, "r²SCAN_gap_with_the_coupling_eV": 2.18, "valence_top_at": "near k = (0.83, 0, −0.67)", "conduction_bottom_at": "zone-boundary point k = (1, 0, −0.5)", "valence_spin_splitting_meV": 1, "conduction_spin_splitting_meV": 0, "conduction_spin_splitting_coefficient_α_eV_Å": "under 0.05"}, "structure": {"cell": {"a": 13.038, "b": 5.726, "c": 8.791, "beta": 132.31}, "sites": [["Ga", "2a", 0, -0.0146, 0], ["N", "2b", 0, 0.8546, 0.5], ["N", "4c", 0.1323, 0.7071, 0.9728], ["N", "4c", 0.169, 0.2987, 0.3229], ["O", "2b", 0, 0.0497, 0.5], ["O", "2b", 0, 0.6596, 0.5], ["O", "4c", 0.0478, 0.8709, 0.8418], ["O", "4c", 0.065, 0.3261, 0.2967], ["O", "4c", 0.159, 0.1762, 0.1857], ["O", "4c", 0.1453, 0.7008, 0.1288], ["O", "4c", 0.1898, 0.5804, 0.9424], ["O", "4c", 0.2166, 0.8776, 0.5344]], "relaxed_in": "r²SCAN+rVV10", "starting_structure": "a measured one from the Crystallography Open Database"}, "ground_state": {"method": "r²SCAN+rVV10", "program": "dft", "energy_above_hull_meV_per_atom": 0, "magnetic_order": "none"}, "notes_on_the_results": {"notes": ["Without the coupling, neither edge is a threefold level that lies clear of the other bands, so no split-off energy is given.", "Spins at the valence edge: the band's two branches lie within 1 meV of each other. The edge is a valley away from the k-points at which time reversal makes them meet, so it has no linear coefficient.", "Spins at the conduction edge: the band's two branches lie within 1 meV of each other. Near the zone-boundary point k = (1, 0, −0.5) they have no splitting that is linear in k, or one with a coefficient under 0.05 eV Å.", "The remaining notes are on the crystal's structure and ground state.", "Its volume ends 5% smaller than in the measured structure from which it began. The calculation leaves out thermal and zero-point expansion."]}, "run_times": {"this_property": ["r²SCAN single point, 2 runs (20 atoms): 11 s (45 k-points) and 59 s (180 k-points) on 4 vCPUs (Intel Xeon).", "r²SCAN single point with band energies, 2 runs (20 atoms, 45 k-points): 16 s (bands at 28 k-points) and 37 s (bands at 108 k-points) on 4 vCPUs (Intel Xeon 6975P-C).", "r²SCAN+SOC single point with band energies (20 atoms, 45 k-points, with a search for the band edges over many further k-points): 35 s on 16 vCPUs (AMD EPYC).", "Together these used 18 vCPU-minutes."]}}